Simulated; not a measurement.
{"material": "amorphous Zn₆₃Sn₂₆In₁₁ oxide", "nominal_atomic_percent": {"In": 4.75, "O": 56.8, "Sn": 11.23, "Zn": 27.21}, "how_its_cells_were_made": "The learned potential PET-MAD-S 1.6 cooled 6 melts of about 100 atoms (starting temperature 3200 to 4000 K) at 71 to 88 K/ps, with its pressure corrected to DFT's, to 45% of their starting temperature, and then to 300 K in a few ps. VASP, in r²SCAN+rVV10 without spin, then relaxed each glass's atoms and volume at 0 K. Springs kept the hot anions from pairing. So fast a quench leaves more disorder than a real glass has, and the composition may really crystallise or unmix.", "cell": "Number 3 of 6. One cell's values scatter about the glass's.", "atoms_in_the_cell": {"In": 4, "O": 58, "Sn": 12, "Zn": 28}, "structure": {"method": "A learned potential's quench, last relaxed in r²SCAN+rVV10 by our DFT code.", "cubic_cell_side_angstrom": 10.816, "positions_angstrom": {"In": [[1.69, 3.08, 4.09], [8.99, 8.18, 3.41], [1.47, 4.11, 0.37], [9.79, 0.19, 7.61]], "O": [[7.47, 7.82, 4.82], [1.86, 2.77, 6.14], [4.97, 4.48, 6.46], [7.95, 2.14, 3.06], [5.78, 8.52, 0.52], [9.97, 6.52, 4.37], [8.52, 3.77, 0.13], [0.13, 1.68, 3.6], [2.31, 8.17, 5.24], [9.07, 4.51, 2.64], [8.83, 1.68, 8.63], [7.68, 10.6, 0.55], [3.35, 7.9, 10.67], [0.63, 10.75, 6.11], [7.37, 4.22, 8.62], [10.11, 4.93, 7.88], [8.47, 10.31, 3.62], [3.43, 4.8, 1.33], [8.95, 1.21, 5.75], [5.54, 2.26, 0.71], [0.26, 6.96, 6.77], [8.1, 4.55, 5.65], [1.92, 5.16, 4.15], [3.64, 2.47, 3.6], [8.33, 6.94, 10.21], [10.19, 1.34, 0.81], [2.57, 2.0, 0.28], [3.85, 10.54, 10.31], [6.15, 2.24, 5.67], [5.97, 1.27, 8.91], [9.32, 9.9, 9.34], [7.68, 6.87, 2.15], [2.17, 5.48, 9.86], [0.06, 9.21, 3.98], [4.43, 3.81, 9.47], [3.65, 0.15, 5.83], [2.68, 5.63, 7.27], [1.21, 0.23, 8.6], [0.74, 3.67, 2.25], [5.15, 6.73, 8.91], [5.99, 5.38, 0.31], [4.57, 7.19, 2.93], [1.5, 7.24, 2.28], [5.81, 0.41, 3.29], [3.18, 10.02, 2.66], [3.57, 1.85, 8.0], [5.26, 7.85, 6.24], [1.12, 10.09, 0.37], [0.58, 7.84, 9.47], [5.77, 4.38, 3.28], [6.62, 9.25, 8.55], [9.59, 8.55, 1.37], [0.38, 3.15, 9.67], [3.39, 9.03, 8.16], [6.45, 10.44, 6.06], [8.15, 7.04, 7.5], [10.67, 5.74, 0.79], [9.24, 9.31, 6.49]], "Sn": [[4.28, 1.75, 9.93], [9.36, 5.95, 6.24], [4.95, 8.78, 9.54], [4.09, 5.66, 10.34], [10.14, 0.16, 4.53], [9.33, 3.52, 9.05], [7.26, 8.71, 6.65], [2.16, 0.98, 6.91], [8.71, 5.64, 0.92], [7.24, 0.83, 4.63], [9.74, 2.64, 2.17], [2.0, 9.28, 9.59]], "Zn": [[4.84, 3.51, 4.81], [0.23, 5.66, 2.95], [0.38, 8.65, 5.89], [1.86, 8.75, 3.4], [0.44, 7.64, 0.69], [3.7, 9.04, 6.22], [9.46, 8.02, 8.95], [6.47, 3.59, 10.31], [6.77, 3.75, 6.85], [3.37, 3.82, 7.55], [9.71, 10.32, 0.53], [7.61, 4.07, 3.85], [1.87, 6.3, 5.67], [4.5, 6.28, 7.06], [1.03, 6.04, 8.41], [4.22, 8.68, 1.62], [5.4, 0.96, 7.07], [2.6, 0.27, 1.19], [0.76, 1.33, 10.23], [7.67, 8.54, 0.67], [7.05, 6.15, 8.98], [4.58, 3.32, 2.03], [5.68, 7.54, 4.37], [6.72, 0.92, 1.68], [2.97, 6.06, 2.76], [5.93, 5.99, 2.14], [7.5, 0.19, 9.49], [4.03, 0.51, 3.93]]}}, "density": {"method": "The volume that VASP's r²SCAN+rVV10 gave after the learned potential's quench.", "known_error": "It was 4% from the measured density (root mean square) in 45 oxide glasses and dense films.", "g_per_cm3": 6.09}, "thermal_conductivity": {"method": "Calculated by the harmonic theory of Allen and Feldman, in r²SCAN+rVV10 without spin, by our plane-wave PAW DFT code. That relaxed the cell's atoms again at its volume, to 0.003 eV/Å, and found its force constants by perturbation theory, at 500 eV and Γ. They were interpolated to 4×4×4 wavevectors, with the long-ranged forces of the Born charges. A mode's diffusivity sums its couplings to the others by the heat flux, and we gave that sum's delta function a Gaussian's standard deviation of 0.94 meV, which is four spacings of the lower half of the modes. The modes have Bose–Einstein statistics, and the structure is frozen at every temperature. Anharmonicity, the long free paths of sound waves, any electrons' heat and a film's interfaces are left out.", "known_error": "It usually reads low, and it failed its check on films. For about 55 bulk oxide glasses at room temperature, it gave a median 0.8 of the measured value, and 0.65 to 1.1 for eight in ten. About a quarter of those were measured as diffusivities, which we multiplied by our own heat capacities. For 19 oxide and nitride films the median was 0.8 too, but that range was 0.5 to 1.6, and it predicted the changes between one laboratory's films no better than assuming none. In–Zn and In–Ga–Zn oxides read 0.45 to 0.75, and no oxide of Hf or Zr could be checked. Other temperatures are nearly unchecked, and the cold values can be much lower still, as Si₃N₄'s was at 100 K.", "at_300_k_w_per_m_k": 0.808, "along_x_y_and_z_at_300_k_w_per_m_k": [0.807, 0.788, 0.829], "by_temperature_w_per_m_k": {"100 K": 0.469, "150 K": 0.608, "200 K": 0.701, "250 K": 0.765, "300 K": 0.808, "400 K": 0.86, "500 K": 0.888, "600 K": 0.904}}, "dielectric_response": {"method": "Perturbation theory in r²SCAN+rVV10 by our DFT code, on a shifted 2×2×2 mesh, with the ions' part from the harmonic modes at Γ. One soft mode can dominate that part in a cell.", "known_error": "These weren't themselves checked against measurements. In 356 oxide cells both constants were a median 2% above those of a method in VASP, whose static constant erred by about 25% against measured oxides. That one was 1.6 to 1.8 times too high for five of nine films with much La or Zr, and only 0.4 to 0.6 of the four highest measured constants, those of Nb₂O₅, SrTa₂O₆, LaLuO₃ and a bismuth borate.", "electronic_dielectric_constant": 4.31, "static_dielectric_constant": 15.2, "mean_born_charges_e": {"In": 3.28, "O": -2.07, "Sn": 3.9, "Zn": 2.16}}, "run_times": ["r²SCAN+rVV10 relaxation, perturbation theory with a field and Allen–Feldman sums in our DFT code (102 atoms): 636 s on 16 vCPUs (AMD EPYC)."]}